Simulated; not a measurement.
{"formula": "CrPd6Au2", "space_group": "P4_2/mnm", "property": "electric field gradients and quadrupole couplings", "method": {"name": "r²SCAN", "program": "our DFT code", "known_error": "These runs use our DFT code's usual PAW data, as the ground state did."}, "notes": ["The gradients are for atoms at rest. Vzz is the tensor's principal value of largest size. A coupling is the size of eQVzz/h, for the isotope's tabulated quadrupole moment Q (Stone, IAEA, INDC(NDS)-0833, 2021). A site's number counts its element's sites in the structure's order.", "Spin–orbit coupling is left out, which can move the gradients at and beside Au. In our tests it moved some heavy elements' by next to nothing, and Bi's in Bi₂Se₃ by over half.", "The gradients are those of the magnetic state, whose order, uneven filling of the orbitals or slight distortion can give a site a gradient or an asymmetry that the structure's symmetry forbids. Where it makes a site's atoms differ, the largest is given. An NQR line leaves out the hyperfine field of that order, which would split it.", "The remaining notes are on the crystal's structure and ground state.", "r²SCAN puts the magnetic metals Cr, Fe and Co too low in energy beside many of their compounds, so one that has been made can seem unstable, most of all where that element is among its competing phases.", "r²SCAN can give a metal moments that are too large, or that the real one lacks, and can choose the wrong order."], "caution": "Some of these results are doubtful; see the notes after them.", "values": {"sites": {"Cr": {"Vzz_1e21_V_per_m2": -2.84, "asymmetry": 0.33, "isotope": "53Cr", "quadrupole_coupling_size_MHz": 10.3, "highest_NQR_line_MHz": 5.23}, "Pd1": {"Vzz_1e21_V_per_m2": 1.47, "asymmetry": 0.59, "isotope": "105Pd", "quadrupole_coupling_size_MHz": 23.5, "highest_NQR_line_MHz": 6.65}, "Pd2": {"Vzz_1e21_V_per_m2": 3.81, "asymmetry": 0.21, "isotope": "105Pd", "quadrupole_coupling_size_MHz": 60.8, "highest_NQR_line_MHz": 18.1}, "Au": {"Vzz_1e21_V_per_m2": -5.24, "asymmetry": 0.26, "Vzz_axis": "at right angles to c", "isotope": "197Au", "quadrupole_coupling_size_MHz": 69.3, "highest_NQR_line_MHz": 35.0}}}, "structure": {"cell": {"a": 8.352, "c": 3.976}, "sites": [["Cr", "2a", 0, 0, 0], ["Pd", "4f", 0.3365, 0.3365, 0], ["Pd", "8i", 0.0011, 0.3316, 0], ["Au", "4g", 0.3326, 0.6674, 0]], "relaxed_in": "r²SCAN", "starting_structure": "a guess, made by putting other elements into another crystal's structure, and relaxing or resizing it with learned potentials"}, "ground_state": {"method": "r²SCAN", "program": "our DFT code", "energy_above_hull_meV_per_atom": 4, "magnetic_order": "antiferromagnetic"}, "notes_on_the_results": {"notes": ["By Löwdin's projections in our DFT code, Au's d orbitals hold 9.69 electrons, and dxy + dx²−y² − (dxz + dyz)/2 − dz² is 0.00, with z along the axis of Vzz. These counts move charge from anions to cations, so they compare only between sites with like neighbours, and to about 0.03 electron. A positive imbalance makes Vzz more positive, but uneven p orbitals, which aren't counted, often outweigh it.", "The gradient at Pd1 and Pd2 is what is left of large parts that cancel. In our repeats of gradients over 0.3 × 10²¹ V/m² that passed our other checks, our DFT code's and VASP's sizes differed by over a quarter at 3 of 36 sites of Pd.", "The gradient at Au is less sure than the known error says. Those of linear gold(I) were 11 to 38% too small, and those of square-planar gold(III) up to 1.9 mm/s off, most of all where the measured one is near zero.", "At Cr, Pd1 and Pd2, a coarser mesh of k-points may change the gradient by up to a quarter, or by 0.04 × 10²¹ V/m² where it is small."]}, "run_times": {"this_property": ["Our DFT code, r²SCAN single point with electric field gradients (36 atoms, 180 k-points, spin-polarised): 6.7 min on 16 vCPUs (Intel Xeon).", "Our DFT code, r²SCAN single point with electric field gradients on a coarser k-mesh as a check (36 atoms, 96 k-points, spin-polarised): 5.1 min on 16 vCPUs (Intel Xeon).", "Our DFT code, r²SCAN single point (36 atoms, 200 k-points, spin-polarised): 4.6 min on 16 vCPUs (AMD EPYC).", "Together these used 4.4 vCPU-hours."]}}